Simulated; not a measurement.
{"formula": "Ce4FeO10", "space_group": "P2/c", "property": "refractive index and optical absorption", "method": {"name": "r²SCAN+U by independent particles, moved to HSE06's gap, without excitons, local fields, phonons or spin–orbit coupling", "program": "dft", "known_error": "We have no test on magnets, and in our tests on 54 other crystals with direct gaps over 1.2 eV, it missed the refractive index measured below the gap by 3% on average."}, "notes": ["The onsets share the error of HSE06's gap. In our tests on 44 magnetic insulators of 3d metals, HSE06 missed the measured gap, mostly an edge of absorption, by 0.7 eV on average, and was usually too wide.", "The remaining notes are on the crystal's structure and ground state.", "In our tests on oxides, the gap in r²SCAN with a U missed measured ones by 0.5 eV on average, and was about as often too wide as too narrow.", "r²SCAN+U can choose the wrong magnetic order, or give one to a crystal that really has none."], "caution": "Some of these results are doubtful; see the notes after them.", "structure": {"cell": {"a": 15.126, "b": 3.827, "c": 6.634, "beta": 97.1}, "sites": [["Ce", "4g", 0.1844, 0.249, 0.1611], ["Ce", "4g", 0.3948, 0.2501, 0.5536], ["Fe", "2e", 0, 0.7212, 0.25], ["O", "4g", 0.0265, 0.2573, 0.1121], ["O", "4g", 0.1313, 0.2493, 0.8122], ["O", "4g", 0.2372, 0.2503, 0.5089], ["O", "4g", 0.3421, 0.2497, 0.2054], ["O", "4g", 0.4475, 0.2501, 0.9018]], "relaxed_in": "r²SCAN+U (U = 1 eV on Ce and 2.5 eV on Fe)", "starting_structure": "a calculated one from the Alexandria database"}, "values": {"refractive_index_at_long_wavelengths": 2.47, "electronic_permittivity": 6.12, "refractive_index_at_589_nm": 2.73, "refractive_index_at_589_nm_by_polarisation": {"at 23° from a": 2.56, "along b": 2.76, "at 16° from c": 2.86}, "birefringence_at_long_wavelengths": 0.164, "birefringence_at_589_nm": 0.295, "abbe_number": null, "onset_of_direct_absorption_at_1_per_μm_eV": 2.21, "onset_above_band_gap_eV": 0.1, "onset_of_direct_absorption_at_10_per_μm_eV": 3.24, "direct_absorption_at_589_nm_per_μm": 0, "efficiency_of_an_ideal_solar_cell_0.5_μm_thick_by_direct_absorption_percent": 16.8}, "ground_state": {"method": "r²SCAN+U", "program": "dft", "energy_above_hull_meV_per_atom": 124, "magnetic_order": "antiferromagnetic"}, "notes_on_the_results": {"notes": ["Every transition is moved up by 1.16 eV, which makes the least direct gap 2.21 eV, as in HSE06. The band gap in HSE06 is 2.12 eV, and without phonons nothing is absorbed between the two.", "The transition across r²SCAN+U's least direct gap is weak: its Kane energy 2|p|²/m is 0.21 eV, as a mean over polarisations. The first transition at that point whose mean Kane energy is 1 eV or more lies 1.77 eV higher.", "Some polarisation reaches 1 per μm at 2.21 eV, and at 2.72 eV all of them do, a spread of 0.51 eV. The first polarisation lies along b and the last at 18° from a, 90° apart.", "Up to 9 eV, the mean ε₂, smoothed by 0.1 eV, has a peak of 10 at 4.1 eV.", "The mean index rises by 0.2404 from 656 to 486 nm, for an Abbe number of 7.2, which doesn't count, since the crystal absorbs at or near those wavelengths.", "Sunlight (AM1.5G) offers 12.2 mA/cm² above the band gap of 2.12 eV, of which a film 500 nm thick on a mirror, with no reflection at its front, absorbs 10.0 by direct transitions. With only the radiative loss of a perfect absorber with that gap, a film's efficiency would be 16.8%. That is as uncertain as the absorption near the edge.", "The shift exceeds the gap that it corrects, so the strength of the absorption near the edge is uncertain. Where that absorption is strong, the index is uncertain too, even at long wavelengths. In a magnet one shift for all transitions is crude, and those within an ion's own shell, which colour many such crystals, are missing. r²SCAN+U misplaces the f levels of Ce, so the transitions from or to them are unreliable.", "The remaining notes are on the crystal's structure and ground state.", "The crystal's relaxation began in space group R-3m with 15 atoms in the primitive cell, and didn't keep that symmetry.", "Against the structure on which the magnetic orders were first compared, the lowest one's relaxation strains the crystal by up to 1.5% and shifts atoms by up to 0.15 Å."]}, "run_times": {"this_property": ["HSE06 single point with band energies (60 atoms, 9 k-points, bands at 7 k-points, spin-polarised): 20 min on 32 vCPUs (Intel Xeon).", "r²SCAN+U single point with independent-particle optics, 2 runs (60 atoms, 128 k-points, spin-polarised): 13 min (1 k-point for the optics, 287 empty bands) and 64 min (380 empty bands, k·p interpolation between the k-points) on 32 vCPUs.", "Together these used 52 vCPU-hours."]}}